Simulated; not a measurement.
{"formula": "BaCa2MoO6", "space_group": "R-3", "property": "orbital make-up of the electronic states", "method": {"name": "r²SCAN, with Löwdin's projections of the states", "program": "our DFT code", "known_error": "In our tests on 61 crystals, our DFT code and VASP agreed within 0.05 eV on a centre and 1 point on a share nine times in ten, but another choice of orbitals often changes a share by 10 to 60% of itself, and typically moves a centre by 0.1 eV, or by 0.3 for an early metal's d and 0.7 for a metal's p."}, "notes": ["Our DFT code projects the states on free atoms' orbitals, made orthogonal by Löwdin's method, and our own script averages over energy, so counts and shares are approximate.", "A shell's centre is the mean energy of the middle 80% of its filled states, over all its element's atoms, and its marks are the means around their 10% and 90% points. Its count includes its share of the bonds, so a formally empty shell has one too.", "What a shell has below the lowest energy that is counted, as in the 2s bands of N, O and F, is left out, so its count can be short.", "Energies are from the valence-band top, and states are counted down to −12 eV, or −17 for Ba 5p. A shell may have gaps between its marks, so its centre is a mean and needn't be a level. Weight in a distant band can pull a mark far out, and the centre too.", "The shares of the highest filled and the lowest empty state are means over any states that are degenerate with them. Those within 0.3 eV can differ, since a flatter band nearby can outweigh that state.", "The rest of the states lies in shells that aren't named, such as most elements' outer s, or in no orbital, as between the atoms. Most metals' empty p shells aren't projected on, so their neighbours' counts and shares take in part of that weight.", "The empty d shells of Ba and Ca are projected on for the shares, and not for the counts.", "The d shells of Ba and Ca are wide enough to take in part of the neighbours' states, so their weight in the filled states can be too high.", "These states are calculated without spin–orbit coupling, which would split Ba 5p.", "The remaining notes are on the crystal's structure and ground state.", "The gap in r²SCAN is typically 20 to 30% too narrow, by our tests."], "values": {"filled_shells": {"Ba 5p": {"electrons_per_atom": 5.9, "centre_eV": -10.43, "lower_mark_eV": -10.5, "upper_mark_eV": -9.7}, "Mo 4d": {"electrons_per_atom": 3.3, "centre_eV": -3.65, "lower_mark_eV": -4.0, "upper_mark_eV": -3.2}, "O 2p": {"electrons_per_atom": 5.1, "centre_eV": -1.51, "lower_mark_eV": -3.7, "upper_mark_eV": -0.2}}, "shares_within_0.3_eV_of_the_valence_band_top_percent": {"O 2p": 94, "Ca 3d": 2, "Ba 5d": 1, "the rest": 2}, "shares_within_0.3_eV_of_the_conduction_band_bottom_percent": {"Mo 4d": 59, "O 2p": 25, "Ba 5d": 7, "Ca 3d": 3, "the rest": 6}, "shares_of_the_highest_filled_state_percent": {"O 2p": 96, "Ca 3d": 1, "the rest": 2}, "shares_of_the_lowest_empty_state_percent": {"Mo 4d": 60, "O 2p": 19, "Ba 5d": 12, "Ca 3d": 4, "the rest": 6}}, "structure": {"cell": {"a": 5.609, "c": 18.246}, "sites": [["Ba", "3a", 0, 0, 0], ["Ca", "6c", 0, 0, 0.191], ["Mo", "3b", 0, 0, 0.5], ["O", "18f", 0.0267, 0.4045, 0.2254]], "relaxed_in": "r²SCAN", "starting_structure": "a calculated one from the Alexandria database"}, "ground_state": {"method": "r²SCAN", "program": "our DFT code", "energy_above_hull_meV_per_atom": 118, "magnetic_order": "none"}, "notes_on_the_results": {"notes": ["The highest energy at which Ba 5p holds most of the states is −10.23 eV, and the next band begins 6.05 eV above that."]}, "run_times": {"this_property": ["Our DFT code, r²SCAN single point with density of states, 2 runs (10 atoms, 6×6×6 k-mesh, 12×12×12 k-mesh for the density of states): 17 to 18 s each on 16 vCPUs (AMD EPYC).", "Of these, the runs added for the analysis of the shells (methods run: r²SCAN) used 4.5 vCPU-minutes.", "Of these, the runs added for the analysis of the band edges (methods run: r²SCAN) used 4.8 vCPU-minutes.", "A calculation may also rest on runs that weren't added for it."]}}